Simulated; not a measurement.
{"formula": "AgGe2BO6", "space_group": "C2/c", "property": "Seebeck coefficient against doping and temperature", "of": {"carriers": "electrons"}, "method": {"name": "Boltzmann equation at a constant relaxation time, on HSE06's bands with spin–orbit coupling, as our own script fitted them to its levels and r²SCAN's", "program": "The DFT code and BoltzTraP2 26.3.1", "known_error": "In our only tests with gaps over 1 eV in r²SCAN, on three oxides and TiCoSb, whose gaps reach 2.2 eV, it fell short of all 14 measured coefficients, typically by a third."}, "notes": ["BoltzTraP2 interpolated the bands from 135 k-points that symmetry leaves distinct, and misses further points near the edges by about 1 meV.", "Each mass is that of one parabolic band with as many electrons and the same conductivity or Seebeck coefficient.", "The values without an axis are for grains of all orientations side by side. In so low a symmetry the axes are the conductivity's principal ones, which are found anew at each doping and temperature.", "While one sign of carrier conducts, the coefficient depends on how the relaxation time changes with energy, and not on its length. The second set of values has scattering in proportion to the density of states, which in doped crystals missed measurements by more, nearly always falling short, and sometimes had the wrong sign.", "The highest power factor is sought among the dopings of 10¹⁷ to 10²¹ per cm³ that give the coefficient the carriers' own sign, and leave the Fermi level within 0.5 eV of the gap.", "Doping only moves the Fermi level in the static crystal's bands, which is crude at 10²¹ per cm³. Phonon drag and polarons are left out, and whether the crystal can be so doped or so heated isn't calculated.", "The remaining notes are on the crystal's structure and ground state.", "r²SCAN puts Cu's and Ag's filled d levels too high, so such a compound's gap is typically 0.8 to 1.5 eV too narrow, and can close."], "caution": "Some of these results are doubtful; see the notes after them.", "values": {"net_doping_per_cm3": [1e+18, 1e+19, 1e+20, 1e+21], "seebeck_coefficient_microvolt_per_K": {"300 K": [-377, -189, -57, null], "600 K": [-468, -273, -106, null], "900 K": [-521, -325, -146, null]}, "seebeck_coefficient_with_scattering_by_density_of_states_microvolt_per_K": {"300 K": [-328, -148, -35, null], "600 K": [-418, -226, -71, null], "900 K": [-470, -275, -103, null]}, "seebeck_coefficient_by_axis_microvolt_per_K": {"best conducting": {"300 K": [-378, -190, -57, null], "600 K": [-468, -274, -107, null], "900 K": [-522, -326, -147, null]}, "second": {"300 K": [-377, -189, -57, null], "600 K": [-467, -273, -106, null], "900 K": [-521, -325, -145, null]}, "third": {"300 K": [-377, -189, -56, null], "600 K": [-467, -272, -105, null], "900 K": [-520, -324, -144, null]}}, "conductivity_over_relaxation_time_1e18_per_ohm_m_s": {"300 K": [0.069, 0.69, 6.5, null], "600 K": [0.067, 0.67, 6.4, null], "900 K": [0.065, 0.65, 6.3, null]}, "conductivity_over_relaxation_time_by_axis_1e18_per_ohm_m_s": {"best conducting": {"300 K": [0.083, 0.82, 7.9, null], "600 K": [0.081, 0.8, 7.7, null], "900 K": [0.079, 0.78, 7.6, null]}, "second": {"300 K": [0.062, 0.62, 5.9, null], "600 K": [0.061, 0.6, 5.8, null], "900 K": [0.059, 0.59, 5.6, null]}, "third": {"300 K": [0.062, 0.61, 5.8, null], "600 K": [0.06, 0.59, 5.7, null], "900 K": [0.058, 0.57, 5.5, null]}}, "fermi_level_above_the_conduction_band_bottom_eV": {"300 K": [-0.05, 0.02, 0.18, null], "600 K": [-0.15, -0.02, 0.17, null], "900 K": [-0.28, -0.09, 0.15, null]}, "conductivity_mass_in_electron_masses": {"300 K": [0.41, 0.41, 0.43, null], "600 K": [0.42, 0.42, 0.44, null], "900 K": [0.43, 0.43, 0.45, null]}, "seebeck_mass_in_electron_masses": {"300 K": [0.4, 0.41, 0.41, null], "600 K": [0.41, 0.41, 0.42, null], "900 K": [0.41, 0.41, 0.42, null]}, "highest_power_factor_over_relaxation_time_1e10_W_per_m_K2_s": {"300 K": 2.7, "600 K": 7.4, "900 K": 13}, "doping_at_that_power_factor_per_cm3": {"300 K": 2e+19, "600 K": 7e+19, "900 K": 1e+20}, "seebeck_coefficient_at_that_power_factor_microvolt_per_K": {"300 K": -130, "600 K": -132, "900 K": -136}, "gap_of_these_bands_eV": 3.52}, "structure": {"cell": {"a": 10.079, "b": 10.261, "c": 5.72, "beta": 121.53}, "sites": [["Ag", "4e", 0, 0.1352, 0.25], ["Ge", "8f", 0.1961, 0.4148, 0.0694], ["B", "4e", 0, 0.8028, 0.25], ["O", "8f", 0.0916, 0.2707, 0.0045], ["O", "8f", 0.1039, 0.111, 0.7063], ["O", "8f", 0.1477, 0.4788, 0.7518]], "relaxed_in": "r²SCAN", "starting_structure": "a calculated one from the Alexandria database"}, "ground_state": {"method": "r²SCAN", "program": "dft", "energy_above_hull_meV_per_atom": 60, "magnetic_order": "none"}, "notes_on_the_results": {"notes": ["The bands are r²SCAN's, corrected by a fit to HSE06's own levels at 38 k-points. Near the edges the fit misses a point that is left out of it by about 1 meV, on average.", "The bands have a gap of 3.52 eV, against a gap of 2.21 eV in r²SCAN with spin–orbit coupling.", "Within 0.3 eV of their bottom, the conduction bands have minima at Γ (one valley).", "A null Seebeck coefficient at one doping is where the Fermi level would lie over 0.5 eV beyond the gap, which wasn't calculated."]}, "run_times": {"this_property": ["r²SCAN+SOC single point with band energies, 5 runs (20 atoms, 36 k-points): from 15 s (bands at 4 k-points) to 85 s (bands at 82 k-points) on 16 vCPUs (Intel Xeon), summing to 3.4 min.", "Gaussian-process model of a hybrid's correction to the bands, 3 runs: 2 s each on 4 vCPUs (AMD EPYC), summing to 6 s.", "HSE06+SOC single point with band energies, 3 runs (20 atoms, 18 k-points, light settings): from 77 s to 1.9 min (both of those: bands at 9 k-points) on 32 vCPUs (Intel Xeon), summing to 4.7 min.", "BoltzTraP2, band interpolation and Boltzmann transport (20 atoms, 7 bands, 135 irreducible k-points): 5 s on 4 vCPUs (AMD EPYC).", "BoltzTraP2, band interpolation and search for valleys (20 atoms, 7 bands, 135 irreducible k-points): 3 s on 4 vCPUs (AMD EPYC).", "Together these used 3.4 vCPU-hours."]}}